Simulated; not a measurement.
{"material": "amorphous HfO₂ on Si", "family": "amorphous insulators on silicon, germanium and other cubic channels", "design": {"channel": "Si", "host": "Hf", "guest": null, "share": 0.5, "nitrogen": 0}, "what": "one periodic stack of amorphous HfO₂ and Si(001), with two interfaces", "formula": "Hf37O90Si88", "method": "A stack is periodic, with two abrupt interfaces on Si(001), and has no native oxide, interlayer, hydrogen or fixed charge. The insulator has just enough extra anions to take the electrons of the faces' cut bonds. The insulator was melted and quenched between the faces by the learned potential PET-MAD, with every mass set to 25 u, under restraints that keep the channel whole, its back bonds free of anions, the anions apart and the film unpolarised. Then r²SCAN relaxed it for up to about eight steps at one k-point, with the channel's inner planes held, and lined up the two sides by the potentials at their atoms. The insulator's edges are medians over 6 cells of the glass alone, which PET-MAD quenched and r²SCAN relaxed. They are from PBE0 with 1/ε∞ of exact exchange, in one snapshot of PET-MAD's zero-point and 300 K vibrations. The channel's edges are HSE06's at r²SCAN's lattice, with the valence edge raised as spin–orbit coupling raises r²SCAN's. The code is our DFT code, but for the channel's lattice and spin–orbit shift and the glass's ε∞, which are VASP's.", "check_against_measurements": {"summary": "This method failed its check, against internal photoemission from one group on 12 channels and photoemission from seven groups on silicon. Between channels, a change in the insulator's conduction edge over the channel's valence edge was 0.68 eV off (root mean square), where 0.5 was allowed and predicting no change gives 0.70. A change of insulator was 0.69 eV off for electrons, against 0.64, and 0.87 for holes, against 0.92. Without silica, both were about twice as far off as predicting no change. Against internal photoemission, the conduction edges of insulators other than silica lay 0.5 eV too low on silicon, on average, and 0.5 eV too high on germanium. Barriers for holes were 0.7 eV too high on average, and Al₂O₃'s and HfO₂'s on silicon 0.9 to 2.3 eV too high. Nine of the alloy channels weren't compared, SiGe among them. The channel's gap, which the barrier for electrons subtracts, is unchecked, as are the density, the permittivity and the bonds.", "properties": {}}, "caveats": ["The potential feels no long-range field, and it sets where the ions near the interface end up, and so the interface's dipole. Melting eight pairs again in r²SCAN moved their mean barriers by up to 0.7 eV, and the standard errors leave that out.", "A stack has a gap if r²SCAN gives it over 0.3 eV at its one k-point. The others are averaged in, and the mean is unsound if they are the majority.", "By our own rule, a cell is partly crystallised if its cations' strongest Bragg peak is over half a perfect crystal's. Glassy ones have 0.15 to 0.4 of it, and some lie between.", "The hybrid's gaps of these glasses can miss those of real films by about 2 eV either way. Silica's is 9.9 eV against a measured 8.9 (Afanas'ev and Stesmans, 2000)."], "against_photoemission": "In this design's mean, the insulator's conduction edge over the channel's valence edge is 0.30 eV below the median of 3 series of measurements (whose values span 0.1 eV), and the barrier for holes is 0.92 eV above the median of 6 series of measurements (whose values span 0.6 eV).", "this_stack": {"electron_barrier_ev": 1.595, "hole_barrier_ev": 3.52, "r2scan_gap_at_one_k_point_ev": 1.133}, "mean_of_all_stacks": {"electron_barrier_ev": 1.608, "hole_barrier_ev": 3.508, "percent_with_a_gap": 100.0}, "partly_crystallised": false, "strongest_bragg_peak_of_the_cations": 0.248, "mean_atom_of_the_channel_faces": {"bonds_to_insulator_anions": 2.0, "bonds_to_insulator_cations": 0.0, "bonds_along_the_face": 0.0, "share_with_under_four_bonds": 0.0}, "largest_force_left_ev_angstrom": 0.049, "quench_ps": 13.8, "structure_from_learned_potential": {"lattice_angstrom": [[10.88, 0.0, 0.0], [0.0, 10.88, 0.0], [0.0, 0.0, 30.249]], "sites_fractional": [["Si", 0.9723, 0.978, 0.4534], ["Si", 0.2764, 0.2638, 0.4538], ["Si", 0.0121, 0.5192, 0.4512], ["Si", 0.2276, 0.7167, 0.4496], ["Si", 0.5112, 0.0243, 0.4502], ["Si", 0.7219, 0.2258, 0.4553], ["Si", 0.4768, 0.4763, 0.4515], ["Si", 0.7629, 0.7623, 0.4455], ["Si", 0.1233, 0.3691, 0.4097], ["Si", 0.3763, 0.1299, 0.4036], ["Si", 0.1235, 0.8737, 0.4089], ["Si", 0.3705, 0.6151, 0.4044], ["Si", 0.6224, 0.3701, 0.4075], ["Si", 0.8667, 0.1212, 0.4082], ["Si", 0.6187, 0.8776, 0.4057], ["Si", 0.8752, 0.6221, 0.403], ["Si", 0.9974, 0.2466, 0.3629], ["Si", 0.2477, 0.9992, 0.3618], ["Si", 0.0013, 0.7522, 0.3601], ["Si", 0.2439, 0.4927, 0.3601], ["Si", 0.5015, 0.2514, 0.359], ["Si", 0.7475, 0.9986, 0.3601], ["Si", 0.4967, 0.7467, 0.3611], ["Si", 0.746, 0.4959, 0.3609], ["Si", 0.125, 0.125, 0.3147], ["Si", 0.375, 0.375, 0.3147], ["Si", 0.125, 0.625, 0.3147], ["Si", 0.375, 0.875, 0.3147], ["Si", 0.625, 0.125, 0.3147], ["Si", 0.875, 0.375, 0.3147], ["Si", 0.625, 0.625, 0.3147], ["Si", 0.875, 0.875, 0.3147], ["Si", 0.0, 0.0, 0.2698], ["Si", 0.25, 0.25, 0.2698], ["Si", 0.0, 0.5, 0.2698], ["Si", 0.25, 0.75, 0.2698], ["Si", 0.5, 0.0, 0.2698], ["Si", 0.75, 0.25, 0.2698], ["Si", 0.5, 0.5, 0.2698], ["Si", 0.75, 0.75, 0.2698], ["Si", 0.125, 0.375, 0.2248], ["Si", 0.375, 0.125, 0.2248], ["Si", 0.125, 0.875, 0.2248], ["Si", 0.375, 0.625, 0.2248], ["Si", 0.625, 0.375, 0.2248], ["Si", 0.875, 0.125, 0.2248], ["Si", 0.625, 0.875, 0.2248], ["Si", 0.875, 0.625, 0.2248], ["Si", 0.0, 0.25, 0.1798], ["Si", 0.25, 0.0, 0.1798], ["Si", 0.0, 0.75, 0.1798], ["Si", 0.25, 0.5, 0.1798], ["Si", 0.5, 0.25, 0.1798], ["Si", 0.75, 0.0, 0.1798], ["Si", 0.5, 0.75, 0.1798], ["Si", 0.75, 0.5, 0.1798], ["Si", 0.125, 0.125, 0.1349], ["Si", 0.375, 0.375, 0.1349], ["Si", 0.125, 0.625, 0.1349], ["Si", 0.375, 0.875, 0.1349], ["Si", 0.625, 0.125, 0.1349], ["Si", 0.875, 0.375, 0.1349], ["Si", 0.625, 0.625, 0.1349], ["Si", 0.875, 0.875, 0.1349], ["Si", 0.9952, 0.0019, 0.0903], ["Si", 0.253, 0.2508, 0.0884], ["Si", 0.0026, 0.4933, 0.0897], ["Si", 0.2549, 0.7491, 0.0908], ["Si", 0.5019, 0.9966, 0.0887], ["Si", 0.7515, 0.2503, 0.0893], ["Si", 0.5016, 0.4953, 0.0886], ["Si", 0.753, 0.7494, 0.0893], ["Si", 0.1277, 0.3738, 0.0416], ["Si", 0.3785, 0.123, 0.0435], ["Si", 0.1245, 0.875, 0.0496], ["Si", 0.3788, 0.6249, 0.0445], ["Si", 0.628, 0.3696, 0.0425], ["Si", 0.8778, 0.1309, 0.0428], ["Si", 0.6294, 0.8731, 0.0424], ["Si", 0.8748, 0.6155, 0.0461], ["Si", 0.0241, 0.2293, 0.995], ["Si", 0.2267, 0.0151, 0.0041], ["Si", 0.0207, 0.7279, 0.0076], ["Si", 0.2312, 0.5269, 0.9998], ["Si", 0.522, 0.226, 0.9972], ["Si", 0.7317, 0.0255, 0.9998], ["Si", 0.5293, 0.72, 0.9996], ["Si", 0.7382, 0.5105, 0.9977], ["Hf", 0.8932, 0.3626, 0.543], ["O", 0.4702, 0.5134, 0.5801], ["O", 0.9318, 0.5949, 0.8003], ["O", 0.4548, 0.2804, 0.6409], ["O", 0.2174, 0.1351, 0.6071], ["O", 0.137, 0.7819, 0.8057], ["O", 0.1465, 0.5909, 0.7309], ["O", 0.2974, 0.8243, 0.7384], ["O", 0.4076, 0.5743, 0.7841], ["O", 0.0445, 0.0364, 0.8141], ["O", 0.9747, 0.2438, 0.852], ["O", 0.0032, 0.0335, 0.5013], ["Hf", 0.7984, 0.6432, 0.8511], ["O", 0.507, 0.4822, 0.6862], ["O", 0.9253, 0.469, 0.599], ["Hf", 0.1312, 0.1351, 0.8656], ["Hf", 0.1314, 0.7642, 0.7132], ["Hf", 0.946, 0.1884, 0.7861], ["O", 0.7591, 0.6677, 0.5749], ["Hf", 0.5467, 0.7758, 0.8902], ["O", 0.6948, 0.9714, 0.6497], ["O", 0.0583, 0.6985, 0.6526], ["O", 0.8991, 0.0485, 0.6748], ["O", 0.2267, 0.4538, 0.652], ["O", 0.6447, 0.9658, 0.7399], ["Hf", 0.0867, 0.1038, 0.6617], ["O", 0.9533, 0.5352, 0.8836], ["Hf", 0.803, 0.9202, 0.7066], ["O", 0.7659, 0.7963, 0.8039], ["O", 0.2869, 0.4821, 0.9528], ["O", 0.4402, 0.9306, 0.6603], ["O", 0.4472, 0.0083, 0.5841], ["Hf", 0.2254, 0.8686, 0.9064], ["Hf", 0.3545, 0.8699, 0.5384], ["O", 0.6314, 0.1325, 0.8306], ["O", 0.5603, 0.707, 0.6293], ["Hf", 0.0918, 0.6188, 0.8486], ["O", 0.8085, 0.2412, 0.6004], ["O", 0.5467, 0.7524, 0.7204], ["O", 0.7941, 0.748, 0.6747], ["Hf", 0.4628, 0.933, 0.725], ["O", 0.791, 0.4572, 0.9519], ["O", 0.0209, 0.2833, 0.6656], ["O", 0.8409, 0.0179, 0.7727], ["Hf", 0.1196, 0.4278, 0.7047], ["O", 0.1401, 0.9156, 0.666], ["O", 0.2821, 0.9389, 0.9626], ["Hf", 0.3821, 0.1072, 0.638], ["O", 0.9477, 0.4813, 0.4976], ["O", 0.4675, 0.2824, 0.9517], ["O", 0.2207, 0.4869, 0.8438], ["Hf", 0.5576, 0.6665, 0.7801], ["O", 0.1512, 0.7075, 0.9003], ["Hf", 0.3098, 0.8672, 0.8076], ["O", 0.6189, 0.12, 0.4676], ["O", 0.2333, 0.1895, 0.4975], ["Hf", 0.8607, 0.4683, 0.7611], ["O", 0.2947, 0.7494, 0.4952], ["Hf", 0.1284, 0.1136, 0.5439], ["Hf", 0.565, 0.8833, 0.6115], ["Hf", 0.2432, 0.1621, 0.7538], ["O", 0.3557, 0.0256, 0.7734], ["O", 0.0112, 0.3535, 0.7617], ["O", 0.2566, 0.9886, 0.8555], ["O", 0.3756, 0.3722, 0.4677], ["Hf", 0.3973, 0.453, 0.6341], ["O", 0.2571, 0.1245, 0.6877], ["Hf", 0.8252, 0.0614, 0.6111], ["O", 0.7215, 0.7119, 0.4947], ["O", 0.7206, 0.263, 0.8922], ["O", 0.7871, 0.2987, 0.7838], ["O", 0.7868, 0.9921, 0.9495], ["Hf", 0.1304, 0.8342, 0.6059], ["O", 0.4574, 0.3693, 0.8552], ["Hf", 0.9596, 0.8776, 0.8015], ["O", 0.8131, 0.993, 0.863], ["O", 0.0634, 0.9739, 0.9043], ["O", 0.7457, 0.5173, 0.6462], ["O", 0.486, 0.7656, 0.9511], ["O", 0.228, 0.2328, 0.9085], ["O", 0.1849, 0.9366, 0.5504], ["O", 0.5414, 0.5411, 0.4934], ["O", 0.692, 0.5618, 0.7497], ["Hf", 0.6377, 0.3176, 0.8278], ["O", 0.9293, 0.4905, 0.6978], ["Hf", 0.3407, 0.4123, 0.8012], ["O", 0.1146, 0.624, 0.4631], ["O", 0.9479, 0.7716, 0.8581], ["Hf", 0.8328, 0.8055, 0.5377], ["O", 0.6312, 0.6136, 0.9886], ["O", 0.7736, 0.2813, 0.5014], ["O", 0.7429, 0.7559, 0.9025], ["Hf", 0.3487, 0.3582, 0.9113], ["O", 0.7458, 0.9394, 0.5678], ["O", 0.0706, 0.1284, 0.7364], ["Hf", 0.637, 0.629, 0.6809], ["O", 0.9688, 0.8361, 0.736], ["O", 0.8718, 0.8615, 0.4693], ["Hf", 0.8765, 0.372, 0.901], ["Hf", 0.6727, 0.9613, 0.8067], ["O", 0.1263, 0.6314, 0.9909], ["O", 0.6245, 0.1215, 0.9767], ["Hf", 0.8934, 0.6381, 0.6269], ["Hf", 0.8513, 0.3592, 0.6521], ["O", 0.4326, 0.9702, 0.4901], ["O", 0.0027, 0.0306, 0.5995], ["O", 0.292, 0.7718, 0.5947], ["O", 0.4836, 0.1275, 0.7054], ["O", 0.5205, 0.3327, 0.7731], ["O", 0.3682, 0.7865, 0.8671], ["O", 0.9721, 0.2756, 0.9475], ["O", 0.6034, 0.6475, 0.8454], ["O", 0.272, 0.3461, 0.7403], ["O", 0.5064, 0.85, 0.797], ["O", 0.7218, 0.2928, 0.693], ["Hf", 0.5837, 0.6243, 0.5496], ["Hf", 0.5483, 0.2971, 0.7076], ["O", 0.2299, 0.2299, 0.8161], ["O", 0.1251, 0.1183, 0.9885], ["O", 0.5754, 0.9503, 0.8779], ["O", 0.7539, 0.4578, 0.8471], ["O", 0.5268, 0.7938, 0.5506], ["Hf", 0.901, 0.8742, 0.9123], ["Hf", 0.6896, 0.0845, 0.8984], ["O", 0.0297, 0.2629, 0.5503], ["O", 0.9568, 0.7944, 0.966], ["O", 0.9732, 0.758, 0.5764]]}, "structure_after_r2scan": {"lattice_angstrom": [[10.88, 0.0, 0.0], [0.0, 10.88, 0.0], [0.0, 0.0, 30.249]], "sites_fractional": [["Si", 0.9752, 0.9814, 0.4519], ["Si", 0.278, 0.2688, 0.4523], ["Si", 0.0142, 0.5246, 0.4502], ["Si", 0.2295, 0.7204, 0.4483], ["Si", 0.514, 0.0288, 0.4485], ["Si", 0.725, 0.2283, 0.4538], ["Si", 0.4781, 0.4796, 0.45], ["Si", 0.7644, 0.7666, 0.4443], ["Si", 0.1239, 0.3727, 0.4096], ["Si", 0.3771, 0.1332, 0.4031], ["Si", 0.1258, 0.8768, 0.4083], ["Si", 0.3715, 0.6179, 0.4038], ["Si", 0.6245, 0.373, 0.4073], ["Si", 0.869, 0.1241, 0.4075], ["Si", 0.6188, 0.8796, 0.4052], ["Si", 0.8758, 0.6248, 0.4027], ["Si", 0.9994, 0.2487, 0.3623], ["Si", 0.2497, 0.0012, 0.3611], ["Si", 0.0026, 0.754, 0.3598], ["Si", 0.2453, 0.4943, 0.3598], ["Si", 0.5031, 0.2537, 0.3587], ["Si", 0.749, 0.9998, 0.3597], ["Si", 0.4977, 0.7479, 0.3605], ["Si", 0.7475, 0.4975, 0.3604], ["Si", 0.125, 0.125, 0.3147], ["Si", 0.375, 0.375, 0.3147], ["Si", 0.125, 0.625, 0.3147], ["Si", 0.375, 0.875, 0.3147], ["Si", 0.625, 0.125, 0.3147], ["Si", 0.875, 0.375, 0.3147], ["Si", 0.625, 0.625, 0.3147], ["Si", 0.875, 0.875, 0.3147], ["Si", 0.0, 0.0, 0.2698], ["Si", 0.25, 0.25, 0.2698], ["Si", 0.0, 0.5, 0.2698], ["Si", 0.25, 0.75, 0.2698], ["Si", 0.5, 0.0, 0.2698], ["Si", 0.75, 0.25, 0.2698], ["Si", 0.5, 0.5, 0.2698], ["Si", 0.75, 0.75, 0.2698], ["Si", 0.125, 0.375, 0.2248], ["Si", 0.375, 0.125, 0.2248], ["Si", 0.125, 0.875, 0.2248], ["Si", 0.375, 0.625, 0.2248], ["Si", 0.625, 0.375, 0.2248], ["Si", 0.875, 0.125, 0.2248], ["Si", 0.625, 0.875, 0.2248], ["Si", 0.875, 0.625, 0.2248], ["Si", 0.0, 0.25, 0.1798], ["Si", 0.25, 0.0, 0.1798], ["Si", 0.0, 0.75, 0.1798], ["Si", 0.25, 0.5, 0.1798], ["Si", 0.5, 0.25, 0.1798], ["Si", 0.75, 0.0, 0.1798], ["Si", 0.5, 0.75, 0.1798], ["Si", 0.75, 0.5, 0.1798], ["Si", 0.125, 0.125, 0.1349], ["Si", 0.375, 0.375, 0.1349], ["Si", 0.125, 0.625, 0.1349], ["Si", 0.375, 0.875, 0.1349], ["Si", 0.625, 0.125, 0.1349], ["Si", 0.875, 0.375, 0.1349], ["Si", 0.625, 0.625, 0.1349], ["Si", 0.875, 0.875, 0.1349], ["Si", 0.9953, 0.0021, 0.0902], ["Si", 0.2518, 0.2521, 0.0883], ["Si", 0.0016, 0.4948, 0.0893], ["Si", 0.2539, 0.7501, 0.0907], ["Si", 0.5007, 0.9981, 0.0885], ["Si", 0.7506, 0.2512, 0.0893], ["Si", 0.5008, 0.4963, 0.0887], ["Si", 0.7522, 0.7504, 0.0892], ["Si", 0.1267, 0.3748, 0.041], ["Si", 0.3773, 0.1252, 0.0432], ["Si", 0.1245, 0.8759, 0.0489], ["Si", 0.3778, 0.626, 0.0444], ["Si", 0.6275, 0.3715, 0.0422], ["Si", 0.8769, 0.1319, 0.0427], ["Si", 0.6281, 0.8744, 0.0419], ["Si", 0.8742, 0.6183, 0.0456], ["Si", 0.0222, 0.2304, 0.9948], ["Si", 0.2253, 0.0182, 0.004], ["Si", 0.0212, 0.729, 0.0069], ["Si", 0.2309, 0.5287, 0.9996], ["Si", 0.521, 0.2284, 0.9971], ["Si", 0.7307, 0.0278, 0.9998], ["Si", 0.5279, 0.7209, 0.9998], ["Si", 0.7369, 0.5135, 0.9979], ["Hf", 0.8925, 0.3697, 0.5419], ["O", 0.4832, 0.5196, 0.5793], ["O", 0.9324, 0.6028, 0.7994], ["O", 0.4538, 0.2911, 0.6403], ["O", 0.2184, 0.1441, 0.6065], ["O", 0.1379, 0.7915, 0.8056], ["O", 0.1468, 0.602, 0.7305], ["O", 0.2978, 0.8341, 0.7378], ["O", 0.4104, 0.579, 0.783], ["O", 0.0504, 0.0457, 0.812], ["O", 0.9745, 0.2494, 0.8516], ["O", 0.0052, 0.0329, 0.501], ["Hf", 0.7988, 0.65, 0.8506], ["O", 0.5121, 0.4909, 0.6847], ["O", 0.9282, 0.4786, 0.598], ["Hf", 0.1309, 0.1422, 0.866], ["Hf", 0.1324, 0.7753, 0.7125], ["Hf", 0.945, 0.197, 0.786], ["O", 0.7633, 0.6795, 0.5738], ["Hf", 0.5484, 0.7807, 0.891], ["O", 0.696, 0.9779, 0.6489], ["O", 0.0614, 0.7086, 0.652], ["O", 0.9007, 0.0562, 0.6736], ["O", 0.2327, 0.4682, 0.6525], ["O", 0.647, 0.9725, 0.7393], ["Hf", 0.0887, 0.1141, 0.661], ["O", 0.9541, 0.5408, 0.8826], ["Hf", 0.8051, 0.929, 0.706], ["O", 0.7672, 0.8043, 0.8036], ["O", 0.2889, 0.4868, 0.9522], ["O", 0.4389, 0.9365, 0.6594], ["O", 0.4497, 0.0183, 0.5836], ["Hf", 0.2278, 0.8756, 0.9057], ["Hf", 0.3575, 0.8772, 0.5365], ["O", 0.6297, 0.1383, 0.8306], ["O", 0.5637, 0.7161, 0.6296], ["Hf", 0.092, 0.6261, 0.8484], ["O", 0.8101, 0.2506, 0.6001], ["O", 0.5468, 0.7605, 0.7194], ["O", 0.7989, 0.7574, 0.6741], ["Hf", 0.4642, 0.9425, 0.7239], ["O", 0.7911, 0.4627, 0.9515], ["O", 0.0255, 0.2943, 0.6645], ["O", 0.8417, 0.027, 0.773], ["Hf", 0.1234, 0.4391, 0.7042], ["O", 0.1441, 0.9263, 0.6648], ["O", 0.2826, 0.946, 0.9616], ["Hf", 0.3835, 0.1167, 0.6374], ["O", 0.9476, 0.487, 0.4964], ["O", 0.4687, 0.2842, 0.9506], ["O", 0.2226, 0.496, 0.8428], ["Hf", 0.5574, 0.6751, 0.7793], ["O", 0.1531, 0.7151, 0.8993], ["Hf", 0.3118, 0.8781, 0.8072], ["O", 0.6223, 0.1227, 0.4663], ["O", 0.2332, 0.1941, 0.4961], ["Hf", 0.8617, 0.4753, 0.7608], ["O", 0.2983, 0.7572, 0.4934], ["Hf", 0.1284, 0.121, 0.5426], ["Hf", 0.5645, 0.8911, 0.611], ["Hf", 0.2377, 0.17, 0.7539], ["O", 0.3549, 0.036, 0.7716], ["O", 0.0116, 0.3608, 0.7615], ["O", 0.2589, 0.9983, 0.855], ["O", 0.3772, 0.3762, 0.4672], ["Hf", 0.4027, 0.4649, 0.6328], ["O", 0.2595, 0.137, 0.6877], ["Hf", 0.8256, 0.0706, 0.6104], ["O", 0.7234, 0.7202, 0.4943], ["O", 0.7226, 0.2685, 0.891], ["O", 0.7865, 0.305, 0.7832], ["O", 0.7872, 0.9959, 0.9493], ["Hf", 0.1355, 0.8423, 0.6051], ["O", 0.4585, 0.3741, 0.8546], ["Hf", 0.9619, 0.8873, 0.8018], ["O", 0.8157, 0.0006, 0.8629], ["O", 0.0644, 0.9786, 0.9026], ["O", 0.7505, 0.5282, 0.6454], ["O", 0.4833, 0.7675, 0.951], ["O", 0.2291, 0.2393, 0.9084], ["O", 0.1901, 0.9459, 0.5505], ["O", 0.5433, 0.5486, 0.4914], ["O", 0.6939, 0.5723, 0.7493], ["Hf", 0.6375, 0.323, 0.8275], ["O", 0.9323, 0.4989, 0.6979], ["Hf", 0.3421, 0.418, 0.8012], ["O", 0.1172, 0.6283, 0.4631], ["O", 0.9486, 0.7779, 0.8576], ["Hf", 0.838, 0.8163, 0.5363], ["O", 0.6294, 0.6152, 0.9868], ["O", 0.7777, 0.2839, 0.5], ["O", 0.7445, 0.7612, 0.9021], ["Hf", 0.3509, 0.3633, 0.9112], ["O", 0.7504, 0.9481, 0.5667], ["O", 0.0673, 0.1362, 0.7348], ["Hf", 0.6413, 0.6385, 0.6807], ["O", 0.9716, 0.8477, 0.736], ["O", 0.8735, 0.8658, 0.4672], ["Hf", 0.8764, 0.3782, 0.9014], ["Hf", 0.6741, 0.9681, 0.8064], ["O", 0.1254, 0.6318, 0.9894], ["O", 0.6239, 0.124, 0.9763], ["Hf", 0.8968, 0.6479, 0.6252], ["Hf", 0.8555, 0.3702, 0.6512], ["O", 0.4349, 0.9779, 0.4891], ["O", 0.003, 0.0423, 0.5986], ["O", 0.2948, 0.7768, 0.5937], ["O", 0.491, 0.1333, 0.7022], ["O", 0.5219, 0.338, 0.7718], ["O", 0.3717, 0.796, 0.8661], ["O", 0.9709, 0.2768, 0.9468], ["O", 0.6034, 0.6565, 0.8445], ["O", 0.2698, 0.3543, 0.7406], ["O", 0.5061, 0.86, 0.7953], ["O", 0.7241, 0.3057, 0.6922], ["Hf", 0.5903, 0.6327, 0.5468], ["Hf", 0.5501, 0.3056, 0.7061], ["O", 0.2289, 0.238, 0.8161], ["O", 0.1224, 0.119, 0.9871], ["O", 0.5795, 0.9537, 0.8775], ["O", 0.7538, 0.4648, 0.8458], ["O", 0.5277, 0.8, 0.5504], ["Hf", 0.902, 0.8796, 0.9124], ["Hf", 0.6902, 0.0901, 0.8986], ["O", 0.0297, 0.271, 0.5478], ["O", 0.9596, 0.7963, 0.9646], ["O", 0.9774, 0.7691, 0.5753]]}, "definitions": "The barrier for holes is the channel's valence edge less the insulator's, and that for electrons is the insulator's conduction edge less the channel's. By our own rule, the glass's valence edge passes over one filled level for every 20 anions, which in oxides usually puts it 0.2 to 0.7 eV under the highest, and with nitrogen can put it further. Its conduction edge passes over up to as many empty levels that are spread over fewer than ten atoms.", "run_times": ["r²SCAN and HSE06 on the channel's crystal in our DFT code (8 atoms): 26 s on 16 vCPUs (Intel Xeon).", "melt, quench and vibrations of the glass with PET-MAD, 6 runs (99 atoms): 858 to 1,550 s each on 4 vCPUs (AMD EPYC, Intel Xeon).", "r²SCAN relaxation of the glass in our DFT code, 6 runs (99 atoms): 121 to 575 s each on 16 vCPUs (AMD EPYC, Intel Xeon).", "levels of the glass in our DFT code, once with HSE06 and twice with dielectric-dependent PBE0, 6 runs (99 atoms): 457 to 883 s each on 16 vCPUs (AMD EPYC, Intel Xeon).", "melt and quench of the insulator on the channel with PET-MAD, 10 runs (215 atoms): 598 to 1,640 s each on 16 vCPUs (AMD EPYC, Intel Xeon).", "r²SCAN relaxation of the stack in our DFT code, 10 runs (215 atoms): 132 to 196 s each on 16 vCPUs (AMD EPYC, Intel Xeon)."]}